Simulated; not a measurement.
{"formula": "MoSeS", "space_group": "P6_3mc", "property": "point defect", "of": {"defect": "S on Se's site"}, "method": {"name": "DD-RSH-CAM supercell at one k-point, with the atoms held where r²SCAN+rVV10 left them after a search in PBEsol, and corrected for its size", "program": "VASP 6.6.1, with our DFT code for the band gap and the permittivities, and pydefect 0.10.1 for the correction", "known_error": "This sort of defect wasn't checked systematically, but donors' levels deeper than 0.1 eV were 0.4 eV from measured ones on average, and anion vacancies' 0.2 eV."}, "notes": ["Charges from +2 to −2 were calculated, in a supercell of 54 atoms whose images lie 9.7 Å apart. There, at one mean-value k-point, away from Γ, VASP relaxed 13 defect structures with PBEsol, and then, with r²SCAN+rVV10, the best at each charge that the defect held. A relaxation stops, often at its first step in the second functional, once it is predicted to gain under 4 meV more in the first or 8 meV in the second, and that gain is counted. One that runs out of steps may have up to 50 meV left. The size correction (after Kumagai and Oba) uses a static permittivity of 6.4 to 15.8 by axis.", "VASP then ran DD-RSH-CAM on one of the defect's structures and on the perfect cell, with the atoms held. Those are the states that were stable in r²SCAN or might become so, and the hybrid hasn't tested any other charge. The valence-band top is the perfect cell's highest level, moved by r²SCAN's step from its k-point to the true top, and the gap of 1.3 eV is DD-RSH-CAM's by our DFT code. DD-RSH-CAM's share of exact exchange falls from 100% at short range to 8% at long range, which is the inverse of the crystal's electronic permittivity, and is half way between at 0.4 Å. Where a band edge is made of d levels whose shell isn't full, DD-RSH-CAM's gap can be far too wide: by 1 to 3 eV in the monoxides from MnO to NiO (Liu et al., 2020, J. Phys.: Condens. Matter 32, 015502). In our tests it is 0.7 eV too wide in TiO₂, whose shell is empty, and in LiCoO₂, whose cobalt has no moment, it is 6.5 eV where HSE06 gives 4.2.", "An electron that might trap itself beside it wasn't sought. Only the nearest neighbours are listed, so longer bonds may be left out."], "caution": "The crystal's structure or ground state is in some doubt; see the notes after the results.", "structure": {"cell": {"a": 3.238, "c": 12.733}, "sites": [["Mo", "2b", "1/3", "2/3", 0], ["Se", "2b", "1/3", "2/3", 0.367], ["S", "2b", "1/3", "2/3", 0.6195]], "relaxed_in": "r²SCAN+rVV10", "starting_structure": "a calculated one from the Open Quantum Materials Database"}, "values": {"host_band_gap_eV": 1.34, "stable_charges": [0], "transition_levels": []}, "ground_state": {"method": "r²SCAN+rVV10", "program": "our DFT code", "energy_above_hull_meV_per_atom": 6, "magnetic_order": "none"}, "notes_on_the_results": {"notes": ["The defect is neutral at every Fermi level, with no level found in the gap. No positive state was found to be stable in the gap. No negative state was found to be stable in the gap.", "Counting from the valence-band top, the study from r²SCAN+rVV10's energies, in HSE06's gap of 1.4 eV, has no level in the gap.", "At a charge of 0, it has 3 Mo at 2.40 Å, where Se had 3 Mo at 2.52 Å.", "The remaining notes are on the crystal's structure and ground state.", "At its size, the gap in r²SCAN+rVV10 is typically 20 to 40% too narrow, by our tests, and can be under half the real one."]}, "run_times": {"this_property": ["Our DFT code, r²SCAN DFPT permittivity and Born charges with their ground state (6 atoms, 243 k-points, further k-points of its own for the field's response): 13 s on 4 vCPUs (AMD EPYC).", "Our DFT code, RPA@r²SCAN dielectric matrix at one q-point with its ground state (6 atoms, 9 k-points, 1,038 empty bands, 150 eV screening cutoff): 28 s on 16 vCPUs (AMD EPYC).", "Our DFT code, DD-RSH-CAM single point, 2 runs (6 atoms, 243 k-points): 35 s each on 16 vCPUs (AMD EPYC).", "Our DFT code, DD-RSH-CAM's screened stand-in single point with band energies (6 atoms, 243 k-points, bands at 1 k-point): 48 s on 16 vCPUs (AMD EPYC).", "Our DFT code, r²SCAN single point, 2 runs (6 atoms): 5 s (98 k-points) and 7 s (432 k-points) on 4 vCPUs (AMD EPYC).", "Our DFT code, r²SCAN single point with band energies, 4 runs (6 atoms): from 6 s (243 k-points, bands at 4 k-points) to 13 s (300 k-points, bands at 124 k-points) on 4 vCPUs (AMD EPYC), summing to 35 s.", "Our DFT code, HSE06 single point with band energies (6 atoms, 243 k-points, bands at 1 k-point): 30 s on 16 vCPUs (AMD EPYC).", "Our DFT code, HSE06 single point (6 atoms, 243 k-points): 23 s on 16 vCPUs (AMD EPYC).", "Our DFT code, r²SCAN DFPT Γ-point phonons, permittivity and Born charges with their ground state (6 atoms, 243 k-points, further k-points of its own for the field's response): 23 s on 16 vCPUs (AMD EPYC).", "pydefect, finite-size charge corrections, 12 runs: 2 to 3 s each on 4 vCPUs, summing to 28 s.", "Its runs, timed or not, include those on the perfect crystal, and the semilocal search for the defect's structures."]}}